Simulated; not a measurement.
{"material": "amorphous Si₇₆N₂₄ at 2.615 g/cm³", "nominal_atomic_percent": {"N": 24.0, "Si": 76.0}, "how_its_cells_were_made": "Learned potentials (NEPs) cooled 6 melts of about 100 atoms (starting temperature 2800 to 3300 K) at 5 to 320 K/ps, at the stated density. Of several coolings of each, the amorphous one of lowest energy was annealed by the learned potential PET-MAD. The amorphous ones were 6 from NEP89. VASP, in r²SCAN+rVV10 without spin, then relaxed each glass's atoms at 0 K. Springs hindered gas molecules from forming while it was hot. The density is an input. So fast a quench leaves far more dangling bonds than a real film has, and the composition may really crystallise or unmix.", "cell": "Number 2 of 6. One cell's values scatter about the glass's.", "atoms_in_the_cell": {"N": 24, "Si": 76}, "structure": {"method": "A learned potential's quench, last relaxed in r²SCAN+rVV10 by our DFT code.", "cubic_cell_side_angstrom": 11.62, "positions_angstrom": {"N": [[6.81, 4.62, 3.34], [4.13, 3.89, 4.33], [3.94, 8.62, 5.14], [9.58, 0.97, 0.89], [2.08, 8.02, 8.84], [0.18, 7.6, 10.91], [1.62, 5.43, 9.59], [5.05, 6.53, 4.48], [2.24, 6.15, 0.45], [9.07, 8.87, 9.6], [1.78, 3.43, 11.58], [0.37, 10.08, 9.35], [0.36, 0.89, 10.87], [3.28, 1.06, 11.03], [7.65, 10.88, 11.04], [3.11, 7.51, 2.77], [8.83, 3.71, 1.49], [4.26, 4.65, 10.91], [11.17, 7.09, 8.38], [1.95, 4.8, 2.67], [10.51, 10.16, 11.61], [11.37, 5.15, 0.95], [0.5, 7.7, 2.02], [4.54, 5.33, 2.03]], "Si": [[8.27, 4.56, 7.13], [7.95, 1.32, 3.46], [4.16, 7.04, 5.95], [5.41, 5.16, 0.57], [5.18, 4.4, 9.44], [0.89, 6.96, 9.45], [3.73, 8.5, 8.95], [7.56, 1.44, 5.72], [1.56, 1.63, 8.28], [4.87, 0.04, 2.42], [4.36, 0.28, 4.77], [9.55, 8.94, 6.18], [7.16, 9.69, 4.6], [7.62, 8.41, 1.13], [5.17, 5.05, 3.61], [8.65, 9.86, 8.18], [5.96, 2.28, 8.94], [6.49, 1.54, 1.68], [1.09, 0.22, 2.16], [2.97, 6.0, 1.99], [6.49, 3.08, 6.79], [6.34, 9.96, 8.04], [9.58, 7.3, 9.06], [1.35, 10.32, 3.99], [2.54, 4.88, 10.94], [2.45, 9.64, 0.38], [0.18, 2.24, 2.71], [2.4, 4.33, 4.27], [8.21, 1.9, 9.58], [8.89, 9.62, 11.16], [7.07, 3.82, 1.76], [9.64, 5.14, 0.89], [10.87, 7.64, 3.21], [9.49, 3.75, 8.99], [3.09, 0.14, 0.91], [0.31, 9.35, 10.92], [2.84, 1.59, 6.14], [4.51, 7.98, 3.64], [1.75, 4.82, 7.93], [11.58, 3.31, 7.92], [6.19, 11.23, 6.05], [11.44, 7.98, 6.88], [7.8, 6.77, 7.56], [3.35, 10.64, 7.88], [9.56, 2.23, 2.14], [9.75, 4.78, 5.3], [8.95, 5.53, 10.35], [4.5, 8.92, 11.09], [10.78, 9.67, 4.25], [9.72, 0.81, 6.12], [5.49, 7.76, 7.7], [10.83, 2.81, 5.81], [1.17, 2.49, 4.77], [1.98, 5.98, 5.88], [4.37, 3.37, 5.98], [1.89, 8.67, 2.39], [6.02, 9.51, 2.58], [4.0, 4.98, 7.55], [1.34, 9.42, 8.08], [8.06, 0.86, 0.02], [3.21, 10.12, 5.5], [9.04, 11.06, 4.27], [8.1, 5.66, 3.93], [6.77, 6.1, 9.6], [4.4, 0.59, 9.72], [1.79, 1.92, 10.67], [0.97, 3.96, 1.45], [0.05, 0.17, 9.28], [11.04, 0.11, 0.55], [6.07, 7.27, 11.46], [6.02, 10.58, 10.31], [11.45, 6.43, 5.11], [7.8, 7.57, 5.35], [8.94, 6.9, 2.22], [9.51, 0.36, 8.39], [0.58, 6.66, 0.67]]}}, "density": {"method": "It's an input.", "g_per_cm3": 2.62}, "pressure": {"method": "The static pressure at that density, in r²SCAN+rVV10 by our DFT code.", "known_error": "It was within 1.5 GPa of VASP's in 19 films. It depends on the quench, and isn't a prediction of a deposited film's stress.", "gpa": 3.2}, "thermal_conductivity": {"method": "Calculated by the harmonic theory of Allen and Feldman, in r²SCAN+rVV10 without spin, by our plane-wave PAW DFT code. That relaxed the cell's atoms again at its volume, to 0.003 eV/Å, and found its force constants by perturbation theory, at 500 eV and the k-point (¼, ¼, ¼). They were interpolated to 4×4×4 wavevectors. The long-ranged forces of the Born charges are left out in this cell, where the filled and empty levels at that k-point, which may be a defect's, lie within 0.5 eV, and the levels there are smeared by 0.05 eV. A mode's diffusivity sums its couplings to the others by the heat flux, and we gave that sum's delta function a Gaussian's standard deviation of 1.3 meV, which is four spacings of the lower half of the modes. The modes have Bose–Einstein statistics, and the structure is frozen at every temperature. Anharmonicity, the long free paths of sound waves, any electrons' heat and a film's interfaces are left out.", "known_error": "It failed its check, and can read far too low. For 17 films of silicon nitride, silicon and carbon at room temperature, it gave a median 0.7 of the measured value, and 0.4 to 1.0 for eight in ten. It told them apart no better than one constant does. Hydrogenated silicon came out at a third of the measured value, and a bulk diamond-like carbon at under a tenth. Three carbon films read 0.8 to 1.5 at room temperature, and 0.4 to 0.9 at 100 K.", "cautions": ["Some of these results are doubtful; see the notes after them."], "at_300_k_w_per_m_k": 0.838, "along_x_y_and_z_at_300_k_w_per_m_k": [0.962, 0.788, 0.763], "by_temperature_w_per_m_k": {"100 K": 0.44, "150 K": 0.616, "200 K": 0.725, "250 K": 0.793, "300 K": 0.838, "400 K": 0.889, "500 K": 0.916, "600 K": 0.932}, "notes_on_the_results": {"cautions": ["In this cell, halving or doubling the Gaussian changes the value at 100 K by 16%."]}}, "run_times": ["r²SCAN+rVV10 relaxation, perturbation theory and Allen–Feldman sums in our DFT code (100 atoms): 613 s on 16 vCPUs (AMD EPYC)."]}